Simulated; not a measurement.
{"formula": "MgZr2Pd9", "space_group": "P4/mmm", "property": "optical response and colour of a metal", "method": {"name": "r²SCAN", "program": "dft", "known_error": "In our tests on 21 metals, its reflectance near 633 nm missed the measured one by 4 percentage points in the median, but by 19 to 28 in copper, TiN and AuAl₂, and in an earlier test by 38 in VN."}, "notes": ["The spectrum is that of independent particles, without local fields or spin–orbit coupling. The free electrons' damping isn't calculated, but taken as 0.1 eV. The transitions between bands are smeared by 0.1 eV, and their lifetimes, which would smooth peaks and dips, are left out.", "A reflectance is a flat surface's at normal incidence, and the colour is that of its mirror reflection in daylight. They and ε are means over polarisations. The film is free-standing and has that mean ε, and the sunlight is AM1.5G. The sphere is far smaller than the wavelength, and a value for a range is a mean over photon energy.", "The lowest plasmon is taken as the first energy at which ε₁ rises through zero with an ε₂ under 2, or under 5 if that zero is sharp. The strongest peak of energy loss can lie far higher. Over 8 eV ε₁ often grazes zero, so the plasmon can be many eV wide, and another zero could have counted. Its energy hasn't been tested against measurement."], "values": {"unscreened_plasma_energy_of_free_electrons_eV": 3.76, "least_unscreened_plasma_energy_over_polarisations_eV": 2.73, "polarisation_of_plasmon_and_onset": "across c", "lowest_plasmon_eV": 9.08, "interband_onset_eV": null, "reflectance_percent": {"450 nm": 61, "550 nm": 63, "633 nm": 60, "650 nm": 59}, "permittivity_at_633_nm": {"ε1": 19, "ε2": 40}, "interband_ε2": {"0.5 eV": 43, "0.75 eV": 14, "1 eV": 5.5, "1.25 eV": 7.3, "1.5 eV": 17, "2 eV": 41, "3 eV": 16, "5 eV": 7.9}, "colour_CIELAB": {"L*": 83, "a*": -3, "b*": 1, "C*": 3}, "sunlight_absorbed_by_an_opaque_piece_percent": 44, "daylight_through_a_10_nm_film_percent": 10, "width_of_hyperbolic_range_eV": 0.0, "absorption_of_a_small_sphere_in_water_um2_per_um3": {"400 to 700 nm": 9.7, "700 to 1350 nm": 2.8}, "mean_interband_ε2_from_800_to_2500_nm": 14}, "structure": {"cell": {"a": 3.989, "c": 11.888}, "sites": [["Mg", "1a", 0, 0, 0], ["Zr", "2g", 0, 0, 0.3269], ["Pd", "1c", 0.5, 0.5, 0], ["Pd", "2e", 0, 0.5, 0.5], ["Pd", "2h", 0.5, 0.5, 0.3343], ["Pd", "4i", 0, 0.5, 0.1668]], "relaxed_in": "r²SCAN", "starting_structure": "a calculated one from the Alexandria database"}, "ground_state": {"method": "r²SCAN", "program": "dft", "energy_above_hull_meV_per_atom": 0, "magnetic_order": "none"}, "notes_on_the_results": {"notes": ["The free electrons' plasma energy is 3.76 eV (4.2 across c and 2.7 along c). The plasmon is given for light polarised across c, where the crystal conducts best. That polarisation's ε₁ first rises through zero at 0.90 eV, but with an ε₂ of 6.3 that is too damped to count as a plasmon. The lowest zero that is sharp, or has little loss, is the plasmon at 9.08 eV.", "Up to 8 eV, the mean ε₂ of the transitions between bands has a local peak of 41 at 2.1 eV. For light polarised across c, the ε₂ of the transitions between bands is already over 1 at 0.3 eV, the lowest energy that is looked at, so no onset is given. A clear window, in which it stays under 1 just above the plasmon, is looked for only where the plasmon lies under 5 eV.", "At 633 nm, depending on the polarisation, it reflects 61% across c and 59% along c, a contrast of 2 points.", "Between 0.5 and 5 eV, a small sphere of it in water absorbs with its most prominent peak at 0.87 eV, where its cross-section for each volume is 11 μm² per μm³ and ε is −2.3 + 6.7i for the polarisation that absorbs most. By 5 eV that cross-section has risen further, to 67. The sphere's plasmon needs ε₁ near −3.5 and a small ε₂.", "From 0.32 eV to 0.54 eV, ε₁ is negative for one polarisation and positive for another, and that is the widest of several such stretches. But to count as hyperbolic it has to be larger in size than ε₂ in both, and no such range is 0.05 eV wide. Within that stretch it comes nearest at 0.40 eV, where ε is −88 + 61i across c and 34 + 63i along c."]}, "run_times": {"this_property": ["r²SCAN single point with independent-particle optics (12 atoms, 324 k-points, 162-point k-mesh for the optics, 212 bands, k·p interpolation between the k-points): 2.5 min on 4 vCPUs (AMD EPYC)."]}}